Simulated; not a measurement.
{"formula": "TiV2Sn", "space_group": "Ama2", "property": "Mössbauer parameters", "of": {"nucleus": "119Sn"}, "method": {"name": "r²SCAN", "program": "dft", "known_error": "In our tests its isomer shifts missed 27 measured ones by 0.12 mm/s on average, and its splittings were typically a quarter off, and too large for tin(II)."}, "notes": ["The parameters are for atoms at rest. Velocities are for the γ ray of 23.87 keV. The splitting has the sign of eQVzz, for the excited level's tabulated quadrupole moment Q of −132 mb (Stone, IAEA, INDC(NDS)-0833, 2021).", "The hyperfine field rests on the calculated magnetic order, leaves out its orbital and dipolar parts, and isn't given as a value. At Sb in Pd₂MnSb it was 15% too large (Phys. Rev. C 13, OSTI 7362589).", "The isomer shift is against CaSnO₃ or SnO₂, from the density at the nucleus by a straight line that is fitted to the measured shifts of 27 sites. How well it ranks similar crystals hasn't been tested.", "Spin–orbit coupling is left out, which can move the gradients at and beside Sn. In our tests it moved some heavy elements' by next to nothing, and Bi's in Bi₂Se₃ by over half.", "The gradients are those of the magnetic state, whose order, uneven filling of the orbitals or slight distortion can give a site a gradient or an asymmetry that the structure's symmetry forbids.", "The remaining notes are on the crystal's structure and ground state.", "r²SCAN can give a metal moments that are too large, or that the real one lacks, and can choose the wrong order.", "r²SCAN's large moments on V made several metals' volumes over 5% too large in our tests."], "caution": "The crystal's structure or ground state is in some doubt; see the notes after the results.", "values": {"sites": {"Sn": {"isomer_shift_mm_per_s": 1.45, "quadrupole_splitting_mm_per_s": -0.14, "Vzz_1e21_V_per_m2": 1.53, "asymmetry": 0.78, "Vzz_axis": "at 64° to its shortest bond (to V)", "contact_hyperfine_field_T": null}}}, "structure": {"cell": {"a": 5.075, "b": 7.208, "c": 7.24}, "sites": [["Ti", "4b", 0.25, 0.125, 0], ["V", "4a", 0, 0, 0.3684], ["V", "4b", 0.25, 0.375, 0.2521], ["Sn", "4b", 0.25, 0.2445, 0.6225]], "relaxed_in": "r²SCAN", "starting_structure": "a calculated one from the Open Quantum Materials Database"}, "ground_state": {"method": "r²SCAN", "program": "dft", "energy_above_hull_meV_per_atom": 121, "magnetic_order": "antiferromagnetic"}, "notes_on_the_results": {"notes": ["At Sn the calculation gives a contact hyperfine field of size 7.6 T.", "By Löwdin's projections, Sn's valence shell holds 1.35 s and 3.46 p electrons, of which the p orbital along the axis of Vzz holds 1.15 electrons, and the two across it 1.15 each on average. These counts move charge from anions to cations, so they compare only between sites with like neighbours, and to about 0.03 electron. In our tests an imbalance of under 0.2 electron followed the gradient poorly. In a few test crystals an s electron was worth about +3.6 mm/s of shift, and a p electron −0.4.", "The remaining notes are on the crystal's structure and ground state.", "The crystal lies 121 meV per atom above another structure of this formula, one from our own calculations in space group Fm-3m.", "In its magnetic order, a distortion strains the crystal by up to 1.9% and shifts atoms by up to 0.06 Å, which is averaged out in the structure that is given."]}, "run_times": {"this_property": ["r²SCAN single point with electric field gradients, 2 runs (16 atoms, spin-polarised): 4.7 min (350 k-points) and 54 min (700 k-points) on 16 vCPUs (Intel Xeon).", "r²SCAN single point (16 atoms, 350 k-points, spin-polarised): 5.1 min on 16 vCPUs (Intel Xeon).", "Together these used 17 vCPU-hours."]}}